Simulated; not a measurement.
{"formula": "NaLi4AuO4", "space_group": "C2/m", "property": "orbital make-up of the electronic states", "method": {"name": "r²SCAN, with Löwdin's projections of the states", "program": "our DFT code", "known_error": "In our tests on 61 crystals, our DFT code and VASP agreed within 0.05 eV on a centre and 1 point on a share nine times in ten, but another choice of orbitals often changes a share by 10 to 60% of itself, and typically moves a centre by 0.1 eV, or by 0.3 for an early metal's d and 0.7 for a metal's p."}, "notes": ["Our DFT code projects the states on free atoms' orbitals, made orthogonal by Löwdin's method, and our own script averages over energy, so counts and shares are approximate.", "A shell's centre is the mean energy of the middle 80% of its filled states, over all its element's atoms, and its marks are the means around their 10% and 90% points. Its count includes its share of the bonds, so a formally empty shell has one too.", "What a shell has below the lowest energy that is counted, as in the 2s bands of N, O and F, is left out, so its count can be short.", "Energies are from the valence-band top, and states are counted down to −12 eV. A shell may have gaps between its marks, so its centre is a mean and needn't be a level. Weight in a distant band can pull a mark far out, and the centre too.", "The shares of the highest filled and the lowest empty state are means over any states that are degenerate with them. Those within 0.3 eV can differ, since a flatter band nearby can outweigh that state.", "The rest of the states lies in shells that aren't named, such as most elements' outer s, or in no orbital, as between the atoms. Most metals' empty p shells aren't projected on, so their neighbours' counts and shares take in part of that weight.", "These states are calculated without spin–orbit coupling, which would split Au 5d.", "The remaining notes are on the crystal's structure and ground state.", "In our tests on compounds of Rh, Ir, Pd, Pt or Au with oxygen or a halogen, the gap in r²SCAN was typically 30 to 50% narrower than HSE06's, which may itself be too wide."], "structure": {"cell": {"a": 4.748, "b": 9.73, "c": 4.748, "beta": 99.46}, "sites": [["Na", "2a", 0, 0, 0], ["Li", "4g", 0, 0.2785, 0], ["Li", "4h", 0, 0.2132, 0.5], ["Au", "2d", 0, 0.5, 0.5], ["O", "8j", 0.2236, 0.349, 0.7356]], "relaxed_in": "r²SCAN", "starting_structure": "a calculated one, made by putting other elements into a structure from the Materials Project or the Crystallography Open Database and relaxing it with the learned potential PET-OMat"}, "values": {"filled_shells": {"Au 5d": {"electrons_per_atom": 8.8, "centre_eV": -4.03, "lower_mark_eV": -5.6, "upper_mark_eV": -0.8}, "O 2p": {"electrons_per_atom": 5.3, "centre_eV": -2.09, "lower_mark_eV": -5.0, "upper_mark_eV": -0.6}}, "shares_within_0.3_eV_of_the_valence_band_top_percent": {"O 2p": 74, "Au 5d": 23, "the rest": 3}, "shares_within_0.3_eV_of_the_conduction_band_bottom_percent": {"O 2p": 48, "Au 5d": 38, "the rest": 13}, "shares_of_the_highest_filled_state_percent": {"O 2p": 75, "Au 5d": 23, "the rest": 2}, "shares_of_the_lowest_empty_state_percent": {"O 2p": 44, "Au 5d": 40, "the rest": 17}}, "ground_state": {"method": "r²SCAN", "program": "our DFT code", "energy_above_hull_meV_per_atom": 3, "magnetic_order": "none"}, "run_times": {"this_property": ["Our DFT code, r²SCAN single point with density of states (10 atoms, 6×6×6 k-mesh, 2,028-point k-mesh for the density of states): 17 s on 16 vCPUs (Intel Xeon)."]}}